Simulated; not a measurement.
{"formula": "Mg3Pd12Al", "space_group": "P4/mmm", "property": "relaxed structure and formation energy", "method": {"name": "r²SCAN", "program": "dft", "known_error": "On alloys and other crystals with few anions or none in our tests, it missed measured formation enthalpies by 0.05 eV per atom and volumes by 1.5% on average. Its competing phases and elements may have used any of our builds. Put on one zero, their energies agreed within 0.13 meV per atom in nine of ten, but about one magnetic run in fifty ended in another state."}, "notes": ["A learned potential took the relaxation's first steps, and DFT finished it. No distortion of lower symmetry was looked for, except any that an order of spins or orbitals brings, so the crystal may be unstable against one.", "The hull is built from a list of measured and predicted phases of these elements, in the same method. Most of those were relaxed by a learned potential and then loosely by DFT, which in a few left the potential's cell as it was.", "In our tests the cohesive energies of 22 transition metals missed by 0.4 eV per atom on average, and a compound carries its elements' errors in proportion.", "The states at the Fermi level are averaged over about 0.1 eV.", "A label such as Mg1 counts that element's sites, in the structure's order.", "The formation energy is relative to hcp Mg, fcc Pd (ferromagnetic in r²SCAN, unlike the real metal; the moments lower that metal by about 10 meV per Pd atom) and fcc Al.", "Our list of phases has no other structure of this formula, so none was compared."], "structure": {"cell": {"a": 3.922, "c": 15.623}, "sites": [["Mg", "1a", 0, 0, 0], ["Mg", "2g", 0, 0, 0.2533], ["Pd", "1c", 0.5, 0.5, 0], ["Pd", "1d", 0.5, 0.5, 0.5], ["Pd", "2h", 0.5, 0.5, 0.2525], ["Pd", "4i", 0, 0.5, 0.1264], ["Pd", "4i", 0, 0.5, 0.3804], ["Al", "1b", 0, 0, 0.5]], "relaxed_in": "r²SCAN", "before_relaxation": {"source": "a calculated one from the Alexandria database", "space_group": "P4/mmm", "cell": {"a": 3.97, "c": 15.676}, "sites": [["Mg", "1a", 0, 0, 0], ["Mg", "2g", 0, 0, 0.2531], ["Pd", "1c", 0.5, 0.5, 0], ["Pd", "1d", 0.5, 0.5, 0.5], ["Pd", "2h", 0.5, 0.5, 0.2524], ["Pd", "4i", 0, 0.5, 0.1263], ["Pd", "4i", 0, 0.5, 0.3803], ["Al", "1b", 0, 0, 0.5]]}}, "values": {"formation_energy_eV_per_atom": -0.496, "energy_above_hull_meV_per_atom": 20, "cohesive_energy_eV_per_atom": 4.12, "band_gap_eV": 0.0, "states_at_fermi_level_per_eV_per_atom": 0.88, "unenhanced_sommerfeld_coefficient_mJ_per_K2_per_mol_of_atoms": 2.08, "density_g_per_cm3": 9.51, "volume_Å3_per_atom": 15.02, "magnetic_order": "none", "dimensions_of_bonding": 3, "is_polar": false, "nearest_neighbours_Å": {"Pd–Al": 2.71, "Pd–Pd": 2.71, "Mg–Pd": 2.77}, "neighbours": {"Mg1 and Mg2": "12 Pd at 2.77 to 2.79 Å [cuboctahedron]", "Pd1, Pd3 and Pd4": "4 Mg at 2.77 to 2.79 Å and 8 Pd at 2.77 to 2.80 Å [cuboctahedron]", "Pd2": "8 Pd at 2.71 Å and 4 Al at 2.77 Å [cuboctahedron]", "Pd5": "8 Pd (2 at 2.71, 4 at 2.77 and 2 at 2.80 Å), 2 Al at 2.71 Å and 2 Mg at 2.79 Å [cuboctahedron]", "Al": "12 Pd (8 at 2.71 and 4 at 2.77 Å) [cuboctahedron]"}, "shortest_distances_of_other_pairs_Å": {"Mg–Al": 3.85, "Mg–Mg": 3.92, "Al–Al": 3.92}, "lowest_mixture_of_other_formulas": [{"formula": "MgPd3", "space_group": "I4/mmm", "share_of_atoms": 0.75, "formation_energy_eV_per_atom": -0.471, "structure_is_from": "the Materials Project"}, {"formula": "Pd13Al5", "space_group": "C2/m", "share_of_atoms": 0.188, "formation_energy_eV_per_atom": -0.714, "structure_is_by_analogy": true}, {"formula": "Pd5Al", "space_group": "Pnma", "share_of_atoms": 0.062, "formation_energy_eV_per_atom": -0.463, "structure_is_from": "the Materials Project"}], "energy_above_that_mixture_meV_per_atom": 20}, "notes_on_the_results": {"notes": ["The relaxed crystal is itself among the listed phases, one from Alexandria.", "No lower state came from starting with parallel or opposed spins."]}, "run_times": {"relaxation_and_ground_state": ["The learned potential PET-MAD, first guess at the structure, which DFT may not use (16 atoms): 13 s on 4 vCPUs (AMD EPYC).", "r²SCAN single point, 2 runs (16 atoms): 21 s (243 k-points, light settings) and 22 s (32 k-points, spin-polarised) on 4 vCPUs (Intel Xeon).", "r²SCAN single point, 13 runs (16 atoms): from 7 s to 13 s (both of those: 243 k-points, spin-polarised, light settings) on 16 vCPUs, summing to 2.0 min.", "r²SCAN relaxation (16 atoms, 196 k-points, 4 steps): 11 s on 16 vCPUs (Intel Xeon).", "r²SCAN single point with band energies (16 atoms, 196 k-points, bands at 111 k-points): 8 s on 16 vCPUs (AMD EPYC).", "Together these used 41 vCPU-minutes."]}}